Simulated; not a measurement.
{"subject": "A step of wet etching: the Si–H bond of Si(BH₃⁻)(SiH₃)(OH)–H, attacked in water by OH⁻, with 3 further water molecules", "context": "The cluster is a free molecule that stands for one site of silicon with boron, with no lattice to hold it. The etchant is met in TMAH, KOH and ammonia baths. Clusters and etchants are crossed systematically, so this needn't be a workable etch, and one step's rate isn't a film's etch rate.", "cluster_smiles": "[BH3-][Si:1](O)([SiH3])[H:2]", "etchant_smiles": "[OH-:3]", "numbered_atoms": "1 is the centre, 2 leaves it, and 3 or an atom like it attacks. Protons on N, O, S and halogens are free to move, so the names are of the starting forms.", "total_charge": -2, "method": {"search": "A learned potential (OrbMol-v2), with a correction for the solvent that we fitted to DFT, searched at random for the complexes, intermediates and saddles, with protons passing directly or by way of the other molecules. It kept only paths on which the named etchant breaks the named bond, though a water may bind the centre too, and which leave the cluster's other bonds whole. So an attack by another of the molecules, on another bond or on a capping group may be faster. Most of that search ran on a quicker network that we taught to copy the potential, which then refined the lowest. All structures are closed shells, so no path by way of radicals, or of the solid's own electrons and holes, was searched.", "structures_and_vibrations": "B3LYP-D4 in PySCF, in a C-PCM continuum of water with SMD's radii (but at least 2 Å for metals), then converged the lowest candidates, followed each saddle downhill to both its ends by relaxations in short steps, and gave the vibrations, by differences of its forces. Its basis is def2-SVP on H to F, and def2-TZVP on heavier atoms without the main groups' f functions, with diffuse functions on N, chalcogens and halogens. Every structure, vibration and energy here is from DFT or beyond. ", "energies": "Final energies are single points by PySCF, in the def2-TZVPD basis with density fitting, in SMD's continuum of water at 25 °C, with SMD18's radii for Br and I and at least 2 Å for each metal. Elements past Kr have def2's scalar-relativistic core potentials, and there is no other relativity, no spin–orbit coupling and no counterpoise correction. The second continuum is C-PCM, with 1.2 times the van der Waals radii (1.32 Å for H, and at least 2.4 Å for metals) and no surface tensions. The values in a vacuum are on the same structures. There most ions with two or more negative charges don't bind their last electrons, which only the basis holds in. CCSD(T) is a composite estimate of its basis limit in a vacuum, with ωB97M-V's solvation energy added: Hartree–Fock in quadruple zeta, MP2's correlation extrapolated from triple and quadruple zeta (both by PySCF), and Psi4's DLPNO-CCSD(T) less its local MP2 in triple zeta, with its normal cut-offs, but for a tight one on pairs and looser ones on triples. The bases are jun-cc-pV(n+d)Z for H, B to F and Al to Cl, cc-pwCVnZ for the d block, and aug-cc-pwCVnZ less its highest diffuse shell for the heavier p block, with core potentials from Cu on. The d block's outer cores and the heavier p block's d shells are correlated, and other cores are frozen. On 14 small reactions of ours, the local approximation was 0.014 eV (0.6% of their mean size) from canonical CCSD(T) on average, and at most 0.04 eV (3%), and bound every complex a little too weakly.", "charges_and_bond_orders": "Charges, Wiberg's bond orders (both in intrinsic atomic orbitals) and frontier levels are ωB97M-V's in SMD. Atoms are numbered by their lines in that point's own structure, and angles are in degrees.", "free_energies": "A free energy adds to each method's energy the zero-point and thermal terms of a rigid rotor and harmonic oscillator, with Grimme's free-rotor entropy for soft modes, at 1 mol/L. Each state is the lowest arrangement that was found for it, with no symmetry number or entropy of conformers, so values are for one bond. Changes of conformer and of hydrogen bonds, the moves of protons away from an intermediate's centre or within the reactants' and products' complexes, and a metal's uptake of water are all taken to be fast.", "barriers_and_rates": "The barrier is the largest rise in free energy along the path, from the separate reactants, their complex, or any intermediate that is reached before that rise's top. B3LYP-D4, with estimated thermal terms, judges which minima off the path are so reached. But where such a minimum seemed deep enough to raise the barrier, and its way in lay within about 30 kJ/mol of that top, ωB97M-V at 25 °C settles it for all methods. Every method's barrier is along the path that is lowest by ωB97M-V, which needn't be its own lowest. Rates are Eyring's, with no tunnelling or recrossing. The continuum is that of pure water at 25 °C at every temperature, which is a rough stand-in for a hot or concentrated bath, and its own entropy is counted in the energy. Bringing molecules together costs a gas's entropy here, so a barrier from the separate reactants probably grows too fast with temperature, by roughly 15 kJ/mol in 100 K, and these rates give no reliable activation energy."}, "known_errors": "These calculations missed their check against measurements, in every method. On 31 measured rates of molecules in water, ωB97M-V's barriers are 13 kJ/mol (17%) off on average, which is over a hundredfold in rate. It orders 49 of 53 clearly different pairs of molecules' rates rightly, but its differences are about as far off as the measured ones are large. Against 19 etch rates of Si, Ge and their compounds, each taken as one site's barrier, it's 27 kJ/mol (30%) off, and orders only 16 of 21 clear pairs rightly, so it doesn't predict selectivities. Its 22 activation energies are 30 kJ/mol (51%) too low on average. No molecule tested an oxidation, fluoride's attack on Si, or any bond of Si or Ge but Si–O, and nothing tested HfO₂, ZrO₂, a low-k film or any III–V compound but AlN. For Si–Si and Si–H bonds, ωB97M-V's barriers are 4 kJ/mol (5%) off on average against five etch rates of silicon, in baths with no oxidant. Water's own path also runs in such a bath, so a barrier above water's doesn't mean that this etchant slows the step. In our own tests, three new searches in place of the one, with an earlier and less thorough way of following them up, moved 102 barriers by 4 kJ/mol (6%) on average, 13 of them by over 10, and by at most 26. Converging and vibrating the structures again in a triple-zeta basis on every atom moved 21 smaller cases' barriers by 1.2 kJ/mol (1.4%) on average, and by at most 4. The forces leave out the grid's response. Adding it, on a finer grid, moved 34 structures' free energies by 0.3 kJ/mol on average (0.4% of a typical barrier), and by at most 3.", "separate_reactants": {"about": "The zero of every level is the cluster alone at 1 mol/L, and the etchant together with its waters at 1 mol/L, each in the continuum.", "cluster": {"centre": "Si2", "centre's_charge": 0.83, "centre's_neighbours": [{"atoms": "Si2–H8", "group": "H, which leaves", "length_ang": 1.51, "bond_order": 0.88, "charge": -0.21}, {"atoms": "Si2–B1", "group": "BH₃", "length_ang": 1.994, "bond_order": 1.03, "charge": -0.74, "angle_from_the_leaving_atom": 116}, {"atoms": "Si2–O3", "group": "OH", "length_ang": 1.709, "bond_order": 0.7, "charge": -0.93, "hydrogen_bonds_accepted": 0, "angle_from_the_leaving_atom": 105}, {"atoms": "Si2–Si4", "group": "SiH₃", "length_ang": 2.369, "bond_order": 0.94, "charge": 0.29, "angle_from_the_leaving_atom": 102}], "highest_filled_eV": -8.387, "lowest_empty_eV": 0.977}, "etchant_with_its_waters": {"molecules": "OH⁻ + 3 H₂O", "highest_filled_eV": -9.85}}, "mechanism": "associative: the centre takes a new group, and the bond breaks afterwards", "lowest_path_found": [{"point": "the reactants' complex", "molecules": "BSi₂H₇O²⁻ + 4 H₂O", "free_energy_at_25_C_kJ_per_mol": {"ωB97M-V": 20.8, "PBE0-D3(BJ)": 18.6, "r²SCAN-D4": 13.0, "LC-ωPBE-D3(BJ)": 25.0, "CCSD(T)": 20.3, "ωB97M-V in C-PCM": 21.7}, "energy_without_thermal_terms_by_ωB97M-V_kJ_per_mol": -47.3, "centre": "Si2", "centre's_charge": 0.83, "centre's_neighbours": [{"atoms": "Si2–H5", "group": "H, which leaves", "length_ang": 1.523, "bond_order": 0.86, "charge": -0.23}, {"atoms": "Si2–B1", "group": "BH₃", "length_ang": 2.012, "bond_order": 1.0, "charge": -0.78, "angle_from_the_leaving_atom": 112}, {"atoms": "Si2–O3", "group": "O", "length_ang": 1.651, "bond_order": 0.83, "charge": -1.02, "hydrogen_bonds_accepted": 3, "angle_from_the_leaving_atom": 108}, {"atoms": "Si2–Si4", "group": "SiH₃", "length_ang": 2.382, "bond_order": 0.91, "charge": 0.25, "angle_from_the_leaving_atom": 100}]}, {"point": "saddle 1", "what": "Between the two ends of its descents, Si2–O8 forms.", "unstable_mode_per_cm": "75i", "that_mode_mostly_changes": ["Si2–O8"], "free_energy_at_25_C_kJ_per_mol": {"ωB97M-V": 68.7, "PBE0-D3(BJ)": 75.7, "r²SCAN-D4": 71.6, "LC-ωPBE-D3(BJ)": 74.8, "CCSD(T)": 74.8, "ωB97M-V in C-PCM": 71.5}, "energy_without_thermal_terms_by_ωB97M-V_kJ_per_mol": 5.0, "centre": "Si2", "centre's_charge": 0.79, "centre's_neighbours": [{"atoms": "Si2–H5", "group": "H, which leaves", "length_ang": 1.496, "bond_order": 0.9, "charge": -0.2}, {"atoms": "Si2–B1", "group": "BH₃", "length_ang": 2.022, "bond_order": 1.0, "charge": -0.76, "angle_from_the_leaving_atom": 126}, {"atoms": "Si2–O3", "group": "OH", "length_ang": 1.826, "bond_order": 0.52, "charge": -0.91, "hydrogen_bonds_accepted": 1, "angle_from_the_leaving_atom": 90}, {"atoms": "Si2–Si4", "group": "SiH₃", "length_ang": 2.358, "bond_order": 0.94, "charge": 0.28, "angle_from_the_leaving_atom": 112}, {"atoms": "Si2–O8", "group": "OH", "length_ang": 2.24, "bond_order": 0.26, "charge": -0.89, "hydrogen_bonds_accepted": 2, "angle_from_the_leaving_atom": 77}]}, {"point": "intermediate 1", "what": "an adduct", "molecules": "BSi₂H₉O₂²⁻ + 3 H₂O", "free_energy_at_25_C_kJ_per_mol": {"ωB97M-V": 64.1, "PBE0-D3(BJ)": 71.2, "r²SCAN-D4": 67.5, "LC-ωPBE-D3(BJ)": 70.1, "CCSD(T)": 70.6, "ωB97M-V in C-PCM": 66.9}, "energy_without_thermal_terms_by_ωB97M-V_kJ_per_mol": 1.1, "centre": "Si2", "centre's_charge": 0.8, "centre's_neighbours": [{"atoms": "Si2–H5", "group": "H, which leaves", "length_ang": 1.499, "bond_order": 0.89, "charge": -0.2}, {"atoms": "Si2–B1", "group": "BH₃", "length_ang": 2.026, "bond_order": 1.0, "charge": -0.77, "angle_from_the_leaving_atom": 126}, {"atoms": "Si2–O3", "group": "OH", "length_ang": 1.859, "bond_order": 0.49, "charge": -0.92, "hydrogen_bonds_accepted": 1, "angle_from_the_leaving_atom": 87}, {"atoms": "Si2–Si4", "group": "SiH₃", "length_ang": 2.364, "bond_order": 0.93, "charge": 0.27, "angle_from_the_leaving_atom": 113}, {"atoms": "Si2–O8", "group": "OH", "length_ang": 2.102, "bond_order": 0.32, "charge": -0.87, "hydrogen_bonds_accepted": 2, "angle_from_the_leaving_atom": 80}]}, {"point": "saddle 2", "what": "Between the two ends of its descents, Si2–H5 breaks.", "unstable_mode_per_cm": "232i", "that_mode_mostly_changes": ["Si2–H5"], "free_energy_at_25_C_kJ_per_mol": {"ωB97M-V": 76.0, "PBE0-D3(BJ)": 77.6, "r²SCAN-D4": 71.5, "LC-ωPBE-D3(BJ)": 85.1, "CCSD(T)": 85.5, "ωB97M-V in C-PCM": 74.6}, "energy_without_thermal_terms_by_ωB97M-V_kJ_per_mol": 12.6, "centre": "Si2", "centre's_charge": 1.07, "centre's_neighbours": [{"atoms": "Si2–H5", "group": "H, which leaves", "length_ang": 2.151, "bond_order": 0.26, "charge": -0.47}, {"atoms": "Si2–B1", "group": "BH₃", "length_ang": 2.014, "bond_order": 0.99, "charge": -0.78, "angle_from_the_leaving_atom": 88}, {"atoms": "Si2–O3", "group": "OH", "length_ang": 1.78, "bond_order": 0.55, "charge": -0.9, "hydrogen_bonds_accepted": 1, "angle_from_the_leaving_atom": 168}, {"atoms": "Si2–Si4", "group": "SiH₃", "length_ang": 2.351, "bond_order": 0.91, "charge": 0.25, "angle_from_the_leaving_atom": 70}, {"atoms": "Si2–O6", "group": "OH", "length_ang": 1.719, "bond_order": 0.67, "charge": -0.89, "hydrogen_bonds_accepted": 1, "angle_from_the_leaving_atom": 84}]}, {"point": "intermediate 2", "what": "an intermediate with the bond broken and a new group on the centre", "molecules": "BSi₂H₈O₂⁻ + H⁻ + 3 H₂O", "free_energy_at_25_C_kJ_per_mol": {"ωB97M-V": 31.9, "PBE0-D3(BJ)": 31.6, "r²SCAN-D4": 23.7, "LC-ωPBE-D3(BJ)": 40.0, "CCSD(T)": 41.1, "ωB97M-V in C-PCM": 28.1}, "energy_without_thermal_terms_by_ωB97M-V_kJ_per_mol": -30.3, "centre": "Si2", "centre's_charge": 1.19, "centre's_neighbours": [{"atoms": "Si2–H5", "group": "H, which leaves", "length_ang": 3.563, "bond_order": 0, "charge": -0.54}, {"atoms": "Si2–B1", "group": "BH₃", "length_ang": 1.984, "bond_order": 1.01, "charge": -0.78, "angle_from_the_leaving_atom": 152}, {"atoms": "Si2–O3", "group": "OH", "length_ang": 1.69, "bond_order": 0.73, "charge": -0.94, "hydrogen_bonds_accepted": 0, "angle_from_the_leaving_atom": 82}, {"atoms": "Si2–Si4", "group": "SiH₃", "length_ang": 2.388, "bond_order": 0.87, "charge": 0.21, "angle_from_the_leaving_atom": 81}, {"atoms": "Si2–O6", "group": "OH", "length_ang": 1.693, "bond_order": 0.71, "charge": -0.92, "hydrogen_bonds_accepted": 1, "angle_from_the_leaving_atom": 40}], "imaginary_modes_counted_as_real_per_cm": ["48i"]}, {"point": "saddle 3", "what": "Between the two ends of its descents, H17 moves from O6 to H5.", "unstable_mode_per_cm": "1301i", "that_mode_mostly_changes": ["H5–H17", "O6–H17"], "free_energy_at_25_C_kJ_per_mol": {"ωB97M-V": 39.1, "PBE0-D3(BJ)": 37.9, "r²SCAN-D4": 23.9, "LC-ωPBE-D3(BJ)": 47.6, "CCSD(T)": 47.6, "ωB97M-V in C-PCM": 31.6}, "energy_without_thermal_terms_by_ωB97M-V_kJ_per_mol": -15.3, "centre": "Si2", "centre's_charge": 1.16, "centre's_neighbours": [{"atoms": "Si2–H5", "group": "H, which leaves", "length_ang": 3.355, "bond_order": 0, "charge": -0.48}, {"atoms": "Si2–B1", "group": "BH₃", "length_ang": 1.99, "bond_order": 1.0, "charge": -0.79, "angle_from_the_leaving_atom": 152}, {"atoms": "Si2–O3", "group": "OH", "length_ang": 1.713, "bond_order": 0.68, "charge": -0.91, "hydrogen_bonds_accepted": 1, "angle_from_the_leaving_atom": 88}, {"atoms": "Si2–Si4", "group": "SiH₃", "length_ang": 2.39, "bond_order": 0.88, "charge": 0.23, "angle_from_the_leaving_atom": 79}, {"atoms": "Si2–O6", "group": "OH", "length_ang": 1.665, "bond_order": 0.8, "charge": -0.97, "hydrogen_bonds_accepted": 1, "angle_from_the_leaving_atom": 37}], "other_changing_bonds": [{"atoms": "H5–H17", "length_ang": 1.077, "bond_order": 0.45}, {"atoms": "O6–H17", "length_ang": 1.184, "bond_order": 0.45}]}, {"point": "the products' complex", "molecules": "BSi₂H₇O₂²⁻ + H₂ + 3 H₂O", "free_energy_at_25_C_kJ_per_mol": {"ωB97M-V": -61.5, "PBE0-D3(BJ)": -51.8, "r²SCAN-D4": -65.2, "LC-ωPBE-D3(BJ)": -54.9, "CCSD(T)": -60.7, "ωB97M-V in C-PCM": -57.0}, "energy_without_thermal_terms_by_ωB97M-V_kJ_per_mol": -94.3, "centre": "Si2", "centre's_charge": 1.2, "centre's_neighbours": [{"atoms": "Si2–H5", "group": "H₂, which leaves", "length_ang": 3.987, "bond_order": 0, "charge": 0.0}, {"atoms": "Si2–B1", "group": "BH₃", "length_ang": 1.996, "bond_order": 0.98, "charge": -0.81}, {"atoms": "Si2–O3", "group": "OH", "length_ang": 1.718, "bond_order": 0.67, "charge": -0.93, "hydrogen_bonds_accepted": 0}, {"atoms": "Si2–Si4", "group": "SiH₃", "length_ang": 2.4, "bond_order": 0.85, "charge": 0.19}, {"atoms": "Si2–O6", "group": "O", "length_ang": 1.638, "bond_order": 0.86, "charge": -1.03, "hydrogen_bonds_accepted": 3}], "imaginary_modes_counted_as_real_per_cm": ["7i"]}], "barrier": {"at_25_C_kJ_per_mol": {"ωB97M-V": 76.0, "PBE0-D3(BJ)": 77.6, "r²SCAN-D4": 71.6, "LC-ωPBE-D3(BJ)": 85.1, "CCSD(T)": 85.5, "ωB97M-V in C-PCM": 74.6}, "range_over_the_methods_kJ_per_mol": 13.9, "that_range_as_percent_of_ωB97M-V's_barrier": 18, "by_ωB97M-V_it_runs": "from the separate reactants to saddle 2", "its_parts_by_ωB97M-V_kJ_per_mol": {"energy_in_a_vacuum": 246.1, "the_continuum": -233.5, "zero_point_energy": 6.8, "thermal_enthalpy": -3.5, "minus_T_times_entropy": 60.1}, "the_same_rise_by_the_structures'_B3LYP-D4_kJ_per_mol": 96.5}, "rates": [{"celsius": 25, "barrier_by_ωB97M-V_kJ_per_mol": 76.0, "log10_of_the_rate_per_second_with_1_mol_per_L_of_etchant": {"ωB97M-V": -0.5, "PBE0-D3(BJ)": -0.8, "r²SCAN-D4": 0.3, "LC-ωPBE-D3(BJ)": -2.1, "CCSD(T)": -2.2, "ωB97M-V in C-PCM": -0.3}, "log10_of_the_dilute_rate_constant_from_the_separate_reactants_by_ωB97M-V_L_per_mol_s": -0.5}, {"celsius": 80, "barrier_by_ωB97M-V_kJ_per_mol": 86.8, "log10_of_the_rate_per_second_with_1_mol_per_L_of_etchant": {"ωB97M-V": 0.0, "PBE0-D3(BJ)": -0.2, "r²SCAN-D4": 0.7, "LC-ωPBE-D3(BJ)": -1.3, "CCSD(T)": -1.4, "ωB97M-V in C-PCM": 0.2}}], "net_reaction": {"about": "That bond's reaction with the neutral reagent, between separate molecules in the continuum with no explicit water, each at 1 mol/L but for water, which is pure. Against eight measured equilibria, ωB97M-V's net reactions are 28 kJ/mol (109%) too favourable for the four in which HF replaces a borate's OH, and 6 (47%) off on average for the rest.", "smiles": "O + [BH3-][SiH](O)[SiH3] >> [BH3-][Si](O)(O)[SiH3] + [H][H]", "free_energy_at_25_C_kJ_per_mol": {"ωB97M-V": -75.2, "PBE0-D3(BJ)": -66.7, "r²SCAN-D4": -78.7, "LC-ωPBE-D3(BJ)": -70.8, "CCSD(T)": -72.8, "ωB97M-V in C-PCM": -81.4}, "energy_without_thermal_terms_by_ωB97M-V_kJ_per_mol": -64.9}, "other_saddles_or_held_points": {"about": "These are the structures' own B3LYP-D4 energies, with no thermal terms, above the reactants' complex. None is on the paths above.", "list": [{"between": ["the products' complex", "intermediate 1"], "is_a_saddle": true, "energy_kJ_per_mol": 91.8, "changing_bonds_ang": ["Si–H 2.30"]}]}, "starts_in_the_search": 8688, "doubts": ["With a charge of -2, the continuum's errors are likely to be much larger than usual."], "series": ["Si(SiH₃)(OH)R–H, in which what changes is the group R on the centre", "Si(BH₃⁻)(SiH₃)(OH)–H with each etchant"], "structures_ang": {"the separate cluster": ["B -1.675 -0.906 -0.537", "Si 0.063 -0.563 0.377", "O 1.298 -1.595 -0.196", "Si 0.897 1.643 0.146", "H -2.026 -2.075 -0.329", "H -1.552 -0.700 -1.750", "H -2.504 -0.122 -0.055", "H 0.059 -0.744 1.876", "H 2.170 -1.495 0.216", "H 0.012 2.647 0.812", "H 2.261 1.845 0.724", "H 0.996 2.065 -1.284"], "the reactants' complex": ["B -0.402 1.456 1.666", "Si -0.191 1.144 -0.311", "O 0.733 -0.135 -0.798", "Si -2.307 0.895 -1.374", "H 0.323 2.388 -1.023", "O 2.707 -0.815 0.725", "O -0.305 -2.425 0.088", "O 0.845 -1.495 2.653", "O 0.805 -0.675 -3.340", "H -1.112 2.460 1.833", "H 0.707 1.638 2.190", "H -0.963 0.482 2.195", "H 3.208 -0.016 0.943", "H -3.182 2.107 -1.265", "H -2.245 0.594 -2.843", "H -3.127 -0.218 -0.797", "H 1.957 -0.502 0.104", "H -0.049 -2.351 1.026", "H 0.060 -1.572 -0.297", "H 1.596 -1.274 2.048", "H 0.268 -0.709 2.581", "H 0.770 -0.453 -2.348", "H -0.097 -0.524 -3.657"], "saddle 1": ["B 1.847 -0.936 -1.236", "Si 0.573 0.257 -0.214", "O 1.596 1.753 0.009", "Si 0.172 -0.182 2.067", "H -0.510 1.096 -0.815", "O -0.939 -1.388 -3.017", "O -3.386 -0.384 0.541", "O -1.116 -1.199 -0.411", "O 0.543 3.561 1.672", "H 3.005 -0.671 -0.869", "H 1.615 -2.137 -1.047", "H 1.757 -0.687 -2.452", "H 2.511 1.530 0.235", "H 1.225 0.341 3.000", "H 0.098 -1.647 2.369", "H -1.108 0.385 2.596", "H -0.843 -2.064 -0.072", "H -4.034 -0.596 -0.146", "H -2.497 -0.724 0.175", "H 0.013 -1.214 -3.109", "H -1.061 -1.336 -2.011", "H -0.404 3.356 1.680", "H 0.942 2.886 1.053"], "intermediate 1": ["B 1.885 -0.759 -1.329", "Si 0.468 0.228 -0.270", "O 1.361 1.836 0.003", "Si 0.195 -0.239 2.031", "H -0.660 1.032 -0.842", "O -0.835 -1.448 -3.139", "O -3.320 -0.700 0.508", "O -0.978 -1.280 -0.503", "O 0.044 3.490 1.610", "H 3.012 -0.386 -0.959", "H 1.788 -1.988 -1.196", "H 1.760 -0.472 -2.535", "H 2.282 1.685 0.264", "H 0.260 -1.705 2.334", "H -1.125 0.197 2.595", "H 1.212 0.383 2.941", "H -0.629 -2.129 -0.195", "H -3.137 -0.270 1.356", "H -2.405 -0.935 0.140", "H -0.955 -1.412 -2.139", "H 0.096 -1.185 -3.232", "H -0.874 3.190 1.548", "H 0.554 2.868 1.009"], "saddle 2": ["B -0.377 1.440 2.341", "Si 0.002 0.452 0.628", "O 1.709 0.819 0.283", "Si 0.009 -1.898 0.538", "H -2.010 -0.303 0.703", "O -0.472 1.077 -0.901", "O 3.101 -0.720 -1.383", "O 0.843 -0.152 -3.005", "O -3.260 0.452 -1.156", "H -1.222 2.323 2.133", "H -0.808 0.655 3.198", "H 0.673 1.966 2.752", "H 2.169 1.095 1.088", "H -0.646 -2.487 1.746", "H -0.716 -2.455 -0.646", "H 1.352 -2.590 0.483", "H -1.424 0.974 -1.091", "H 3.068 -1.621 -1.027", "H 2.626 -0.161 -0.703", "H 0.344 0.308 -2.289", "H 1.670 -0.431 -2.556", "H -2.810 0.082 -0.294", "H -3.821 1.178 -0.841"], "intermediate 2": ["B -3.070 0.761 -0.855", "Si -1.143 0.285 -0.857", "O -0.500 0.148 -2.413", "Si -0.621 -1.799 0.184", "H 2.260 0.926 -0.017", "O -0.196 1.427 -0.041", "O -0.180 1.232 2.756", "O 2.229 -0.287 -2.167", "O 2.317 0.001 2.286", "H -3.719 -0.159 -1.371", "H -3.230 1.807 -1.501", "H -3.437 0.925 0.316", "H 0.464 -0.057 -2.435", "H -1.096 -1.875 1.600", "H -1.283 -2.947 -0.514", "H 0.832 -2.151 0.231", "H 0.797 1.246 -0.037", "H 0.685 0.767 2.745", "H -0.341 1.378 1.797", "H 2.290 0.193 -1.275", "H 2.408 -1.215 -1.953", "H 2.317 0.352 1.336", "H 2.218 -0.958 2.185"], "saddle 3": ["B -2.443 0.916 0.476", "Si -0.725 0.363 -0.362", "O -0.513 -1.332 -0.238", "Si -0.580 0.765 -2.714", "H 2.598 0.616 -0.760", "O 0.642 1.061 0.285", "O -0.142 -1.956 2.465", "O 2.076 -1.821 -1.174", "O 0.998 0.591 2.874", "H -3.379 0.297 -0.049", "H -2.602 2.134 0.309", "H -2.397 0.661 1.689", "H 0.356 -1.637 -0.591", "H -1.785 0.265 -3.450", "H -0.499 2.222 -3.048", "H 0.587 0.136 -3.407", "H 1.666 0.833 -0.263", "H 0.259 -1.100 2.736", "H -0.328 -1.816 1.508", "H 2.352 -0.872 -1.014", "H 2.589 -2.334 -0.530", "H 0.863 0.817 1.904", "H 0.407 1.191 3.354"], "the products' complex": ["B 2.267 -0.012 0.909", "Si 0.661 -0.840 0.061", "O 1.080 -2.395 -0.539", "Si -1.096 -1.337 1.619", "H -0.074 2.663 1.817", "O -0.071 -0.016 -1.151", "O -1.963 1.698 -0.504", "O -1.824 -1.430 -2.495", "O 1.478 1.779 -2.269", "H 1.937 1.087 1.383", "H 2.701 -0.737 1.817", "H 3.150 0.160 0.051", "H 0.370 -2.850 -1.016", "H -1.581 -0.145 2.385", "H -2.331 -1.913 0.991", "H -0.711 -2.328 2.677", "H -1.631 2.176 0.270", "H -1.228 1.044 -0.726", "H -0.647 3.079 2.099", "H -2.503 -1.657 -1.843", "H -1.149 -0.883 -1.977", "H 2.277 1.779 -1.721", "H 0.887 1.078 -1.840"]}, "run_times": ["search by a learned potential (OrbMol-v2) plus a model of solvation, 4 runs (11 to 23 atoms): 16 to 1,796 s each on 16 vCPUs (AMD EPYC).", "convergence of saddles, with the descents to their ends, by B3LYP-D4 in C-PCM water, in PySCF, 4 runs (23 atoms): 456 to 884 s each on 8 vCPUs (AMD EPYC).", "relaxation of the lowest candidates by B3LYP-D4 in C-PCM water, in PySCF, 4 runs (23 atoms): 294 to 439 s each on 8 vCPUs (AMD EPYC, Intel Xeon).", "vibrations by B3LYP-D4 in C-PCM water, in PySCF, 7 runs (23 atoms): 316 to 696 s each on 16 vCPUs (AMD EPYC, Intel Xeon).", "def2-TZVPD single points in PySCF, in four functionals in SMD water, and in ωB97M-V also in C-PCM and a vacuum, 13 runs (2 to 23 atoms): 5 to 492 s each on 4 vCPUs (AMD EPYC, Intel Xeon).", "relaxation of the lowest candidates by B3LYP-D4 in C-PCM water, in PySCF, 5 runs (2 to 13 atoms): 12 to 108 s each on 4 vCPUs (AMD EPYC, Intel Xeon).", "vibrations by B3LYP-D4 in C-PCM water, in PySCF, 5 runs (2 to 13 atoms): 4 to 182 s each on 4 vCPUs (AMD EPYC).", "search by a learned potential (OrbMol-v2) plus a model of solvation, 2 runs (2 to 3 atoms): 10 to 13 s each on 4 vCPUs (AMD EPYC)."]}